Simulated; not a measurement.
{"formula": "GaZrTe", "space_group": "P4/nmm", "property": "Bader charges", "method": {"name": "r²SCAN, with Bader's analysis of the density", "program": "our DFT code", "known_error": "In our tests on over 100 crystals, our DFT code's and VASP's mean charges of an element differed by 0.01 e in the median, and by about 0.3 e at most, in perchlorates, where our DFT code's match a calculation with all the electrons."}, "notes": ["A Bader charge is not an oxidation state: in a salt it's usually smaller, and in an alloy it also counts how the atoms share the space.", "Our own script averages the atoms' charges, and gives any maximum of the density on a bond between two like atoms of a non-metal or metalloid to those atoms.", "Electrons between the atoms, as in an electride, count as an atom's unless the density has a maximum there.", "The values leave out spin–orbit coupling."], "values": {"mean_charges_e": {"Ga": -0.53, "Zr": 1.48, "Te": -0.95}, "mean_basin_volumes_Å3": {"Ga": 20.6, "Zr": 15.4, "Te": 30.0}}, "structure": {"origin_choice": 2, "cell": {"a": 3.873, "c": 8.8}, "sites": [["Ga", "2a", 0.75, 0.25, 0], ["Zr", "2c", 0.25, 0.25, 0.2541], ["Te", "2c", 0.25, 0.25, 0.6282]], "relaxed_in": "r²SCAN", "starting_structure": "a calculated one from the Alexandria database"}, "ground_state": {"method": "r²SCAN", "program": "our DFT code", "energy_above_hull_meV_per_atom": 85, "magnetic_order": "none"}, "run_times": {"this_property": ["Our DFT code, r²SCAN single point with Bader charges (6 atoms, 648 k-points): 24 s on 4 vCPUs (Intel Xeon)."]}}